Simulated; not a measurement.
{"formula": "C8H10Cl2O2Ru", "space_group": "P-1", "property": "effective masses", "method": {"name": "r²SCAN+rVV10 without spin–orbit coupling or phonons, as the bare bands' conductivity masses, averaged over each edge's carriers at 300 K", "program": "The DFT code and BoltzTraP2 26.3.1"}, "notes": ["A carrier's mass is the harmonic mean over directions.", "The distance to the next band is the least at one k-point, among the states within 0.1 eV of the edge.", "A density-of-states mass gives the effective density of states at 300 K, and can lie under the conductivity mass where a band isn't parabolic.", "Values are capped at 50 mₑ. A heavier mass is only rough, and the interpolation's noise can make it far too light.", "Coordinates of k are in the reciprocal axes of the conventional cell.", "The remaining notes are on the crystal's structure and ground state.", "In a crystal of molecules, the gap in r²SCAN+rVV10 was typically 35 to 45% narrower than by G₀W₀ in our tests."], "structure": {"cell": {"a": 5.94, "b": 9.633, "c": 9.606, "alpha": 115.67, "beta": 108.65, "gamma": 93.11}, "sites": [["Ru", "2i", 0.1107, 0.2176, 0.1062], ["H", "2i", 0.0072, 0.4931, 0.3592], ["H", "2i", 0.1626, 0.8226, 0.3216], ["H", "2i", 0.1217, 0.5372, 0.1495], ["H", "2i", 0.1845, 0.0928, 0.4307], ["H", "2i", 0.2159, 0.3411, 0.7729], ["H", "2i", 0.2236, 0.1401, 0.7156], ["H", "2i", 0.3859, 0.774, 0.848], ["H", "2i", 0.4395, 0.41, 0.053], ["H", "2i", 0.4543, 0.2334, 0.5976], ["H", "2i", 0.5095, 0.1815, 0.3606], ["C", "2i", 0.1481, 0.442, 0.3197], ["C", "2i", 0.1513, 0.2197, 0.6678], ["C", "2i", 0.217, 0.469, 0.2039], ["C", "2i", 0.2634, 0.3457, 0.3853], ["C", "2i", 0.2554, 0.2088, 0.5413], ["C", "2i", 0.3959, 0.3981, 0.149], ["C", "2i", 0.4345, 0.2664, 0.3246], ["C", "2i", 0.4987, 0.2947, 0.2078], ["O", "2i", 0.1073, 0.8217, 0.4066], ["O", "2i", 0.1832, 0.327, 0.4919], ["Cl", "2i", 0.1468, 0.9814, 0.8835], ["Cl", "2i", 0.2517, 0.7868, 0.1044]], "relaxed_in": "r²SCAN+rVV10", "starting_structure": "a measured one from the Crystallography Open Database"}, "values": {"electron_mass_mₑ": 4.4, "electron_masses_by_direction_mₑ": {"at 9° from [111]": 2.1, "at 23° from a": 5.2, "at 10° from [01−1]": "over 50"}, "electron_density_of_states_mass_mₑ": 4.8, "effective_density_of_conduction_states_at_300_K_per_cm3": 2.7e+20, "conduction_bottom_at": "zone-boundary point k = (0, 0, 0.5)", "distance_to_the_next_conduction_band_eV": 0.16, "hole_mass_mₑ": 5.4, "hole_masses_by_direction_mₑ": {"at 9° from a": 2.7, "at 8° from b": 6.8, "at 6° from the normal to the ab plane": 30}, "hole_density_of_states_mass_mₑ": 4.7, "effective_density_of_valence_states_at_300_K_per_cm3": 2.5e+20, "valence_top_at": "zone-boundary point k = (0, 0, 0.5)", "distance_to_the_next_valence_band_eV": 0.12}, "ground_state": {"method": "r²SCAN+rVV10", "program": "dft", "energy_above_hull_meV_per_atom": 176, "magnetic_order": "none"}, "notes_on_the_results": {"notes": ["Electrons, whose edge lies at the zone-boundary point k = (0, 0, 0.5): 2.13 mₑ at 9° from [111], 5.17 at 23° from a and 53 at 10° from [01−1], with a harmonic mean of 4.40. Their density-of-states mass, with all bands and valleys, is 4.83 mₑ. At the edge's own wavevector, the next band lies 0.37 eV higher. Among the states within 0.1 eV of the edge, that vertical distance falls to about 0.16 eV."], "on_the_method": {"known_error": "We have no test on crystals of molecules or on bands as narrow as its electrons' and holes', whose masses depend strongly on the functional, and whose real carriers often hop as small polarons."}}, "run_times": {"this_property": ["r²SCAN+rVV10 single point with band energies, 4 runs (46 atoms, 24 k-points): from 25 s (bands at 71 k-points) to 60 s (bands at 320 k-points) on 16 vCPUs, summing to 2.6 min.", "BoltzTraP2, band interpolation and Boltzmann transport (46 atoms, 8 bands, 325 irreducible k-points): 4 s on 4 vCPUs (AMD EPYC).", "Together these used 42 vCPU-minutes."]}}